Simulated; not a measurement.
{"formula": "Sr2Ni3F10", "space_group": "C2/m", "property": "band gap", "method": {"name": "HSE06, without phonons or spin–orbit coupling", "program": "dft", "known_error": "In our tests on 44 magnetic insulators of 3d metals, HSE06 missed the measured gap, mostly an edge of absorption, by 0.7 eV on average, and was usually too wide."}, "notes": ["Whether the gap is direct is judged in the zone of the magnetic cell, which is twice as large as the crystal's primitive cell and folds its bands.", "Excitations within a partly filled d shell can absorb light far below this gap.", "The remaining notes are on the crystal's structure and ground state.", "r²SCAN+U can choose the wrong magnetic order, or give one to a crystal that really has none."], "structure": {"cell": {"a": 18.056, "b": 5.846, "c": 7.513, "beta": 110.76}, "sites": [["Sr", "4i", 0.1144, 0, 0.7136], ["Sr", "4i", 0.2209, 0, 0.3226], ["Ni", "4g", 0, 0.2418, 0], ["Ni", "4i", 0.3219, 0, 0.9733], ["Ni", "4i", 0.4252, 0, 0.5397], ["F", "4e", 0.25, 0.25, 0], ["F", "4h", 0, 0.2611, 0.5], ["F", "4i", 0.0104, 0, 0.1926], ["F", "4i", 0.2588, 0, 0.7031], ["F", "4i", 0.3656, 0, 0.256], ["F", "4i", 0.4844, 0, 0.8159], ["F", "8j", 0.1154, 0.2291, 0.0431], ["F", "8j", 0.1514, 0.2547, 0.4729]], "relaxed_in": "r²SCAN+U (U = 2.4 eV on Ni)", "starting_structure": "a calculated one from the Alexandria database"}, "values": {"band_gap_eV": 6.27, "gap_type": "direct", "least_direct_gap_eV": 6.27, "sizes_of_the_largest_moments_within_atomic_spheres_μB": {"Ni": 1.75}}, "ground_state": {"method": "r²SCAN+U", "program": "dft", "energy_above_hull_meV_per_atom": 31, "band_gap_eV": 5.1, "magnetic_order": "antiferromagnetic"}, "run_times": {"this_property": ["HSE06 single point with band energies (60 atoms, 9 k-points, bands at 3 k-points, spin-polarised): 1.9 min on 32 vCPUs (Intel Xeon)."]}}